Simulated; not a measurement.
{"formula": "RaAl2S4", "space_group": "Cccm", "property": "refractive index and optical absorption", "method": {"name": "r²SCAN+rVV10 by independent particles, moved to HSE06's gap, without excitons, local fields, phonons or spin–orbit coupling", "program": "dft", "known_error": "In our tests on 54 crystals with direct gaps over 1.2 eV, it missed the refractive index measured below the gap by 3% on average, while Abbe numbers were about a quarter too high, and absorption near the edge was often only half the measured."}, "notes": ["Coordinates of k are in the reciprocal axes of the conventional cell.", "The remaining notes are on the crystal's structure and ground state.", "Nearly all the compounds of Ra from which the hull is built are copies of like elements' compounds, so a missing competing phase is likelier than usual.", "The gap in r²SCAN+rVV10 is typically 20 to 30% too narrow, by our tests."], "caution": "Some of these results are doubtful; see the notes after them.", "values": {"refractive_index_at_long_wavelengths": 2.03, "electronic_permittivity": 4.12, "refractive_index_at_589_nm": 2.08, "refractive_index_at_589_nm_by_polarisation": {"along a": 2.11, "along b": 2.07, "along c": 2.07}, "birefringence_at_long_wavelengths": 0.033, "birefringence_at_589_nm": 0.036, "abbe_number": 28, "onset_of_direct_absorption_at_1_per_μm_eV": 5.01, "onset_above_band_gap_eV": 0.13, "onset_of_direct_absorption_at_10_per_μm_eV": 5.91, "direct_absorption_at_589_nm_per_μm": 0, "efficiency_of_an_ideal_solar_cell_0.5_μm_thick_by_direct_absorption_percent": 0.0}, "structure": {"cell": {"a": 5.906, "b": 11.182, "c": 11.238}, "sites": [["Ra", "4a", 0, 0, 0.25], ["Al", "8l", 0.0006, 0.2573, 0], ["S", "8k", 0.25, 0.25, 0.1525], ["S", "8l", 0.2395, 0.9028, 0]], "relaxed_in": "r²SCAN+rVV10", "starting_structure": "a guess, made by putting other elements into another crystal's structure, with its cell estimated from like compounds, by learned potentials and a fit to DFT's volumes"}, "ground_state": {"method": "r²SCAN+rVV10", "program": "dft", "energy_above_hull_meV_per_atom": 0, "magnetic_order": "none"}, "notes_on_the_results": {"notes": ["Every transition is moved up by 0.73 eV, which makes the least direct gap 4.88 eV, as in HSE06. That is also its band gap.", "The transition across r²SCAN+rVV10's least direct gap, at a point near k = (0, 0, 0.11), is weak: its Kane energy 2|p|²/m is 0.10 eV, as a mean over polarisations (0.31 along a, 0.00 along b and 0.00 along c). The first transition at that point whose mean Kane energy is 1 eV or more lies 0.13 eV higher.", "The polarisations' onsets lie close together: their spread, from where one reaches 1 per μm to where all do, is 0.05 eV.", "Up to 12 eV, the mean ε₂, smoothed by 0.1 eV, has a peak of 9.6 at 7.2 eV.", "Spin–orbit coupling, which is left out, narrows the least direct gap by 0.06 eV, and may move the onsets by as much.", "The onsets share the error of HSE06's gap. In our tests on crystals other than halides to which it gave 4 to 6 eV, HSE06 missed 14 measured band gaps by 0.4 eV on average, nearly always too narrow, and 28 edges of absorption by as much, either way."]}, "run_times": {"this_property": ["HSE06 single point with band energies (14 atoms, 24 k-points, bands at 5 k-points): 18 s on 16 vCPUs (Intel Xeon).", "r²SCAN+rVV10 single point with independent-particle optics, 2 runs (14 atoms, 48 k-points): 33 s (1 k-point for the optics, 44 empty bands) and 8.4 min (77 empty bands, k·p interpolation between the k-points) on 4 vCPUs.", "Together these used 41 vCPU-minutes."]}}